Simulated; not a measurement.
{"formula": "LaSCl", "space_group": "P4/nmm", "property": "electric field gradients and quadrupole couplings", "method": {"name": "r²SCAN+rVV10", "program": "dft", "known_error": "In our tests on 74 crystals, 83 quadrupole couplings of various elements lay typically 10% from the measured ones, and within 25% four times in five, though small ones can be far off."}, "notes": ["The gradients are for atoms at rest. Vzz is the tensor's principal value of largest size. A coupling is the size of eQVzz/h, for the isotope's tabulated quadrupole moment Q (Stone, IAEA, INDC(NDS)-0833, 2021).", "The remaining notes are on the crystal's structure and ground state.", "The gap in r²SCAN+rVV10 is typically 20 to 30% too narrow, by our tests."], "structure": {"origin_choice": 2, "cell": {"a": 4.85, "c": 6.892}, "sites": [["La", "2c", 0.25, 0.25, 0.2163], ["S", "2a", 0.75, 0.25, 0], ["Cl", "2b", 0.75, 0.25, 0.5]], "relaxed_in": "r²SCAN+rVV10", "starting_structure": "a calculated one from the Materials Project"}, "values": {"sites": {"La": {"Vzz_1e21_V_per_m2": 3.39, "asymmetry": 0.0, "isotope": "139La", "quadrupole_coupling_size_MHz": 16.9, "highest_NQR_line_MHz": 3.62}, "S": {"Vzz_1e21_V_per_m2": -0.33, "asymmetry": 0.0, "isotope": "33S", "quadrupole_coupling_size_MHz": 0.548, "highest_NQR_line_MHz": 0.274}, "Cl": {"Vzz_1e21_V_per_m2": 0.21, "asymmetry": 0.0, "Vzz_axis": "along c (towards a neighbouring S)", "isotope": "35Cl", "quadrupole_coupling_size_MHz": 0.413, "highest_NQR_line_MHz": 0.207}}}, "ground_state": {"method": "r²SCAN+rVV10", "program": "dft", "energy_above_hull_meV_per_atom": 29, "magnetic_order": "none"}, "notes_on_the_results": {"notes": ["By Löwdin's projections, Cl's p orbital along the axis of Vzz holds 1.82 electrons, and the two across it 1.84 each on average. These counts move charge from anions to cations, so they compare only between sites with like neighbours, and to about 0.03 electron. In our tests an imbalance of under 0.2 electron followed the gradient poorly.", "The remaining notes are on the crystal's structure and ground state.", "The crystal's relaxation began in space group Pbcm with 72 atoms in the primitive cell, and ended within 0.03 Å of the higher symmetry of space group P4/nmm.", "Another structure of this formula, one built by analogy with a form of DySCl, in space group P2_1/c, lies 18 meV per atom below the crystal."]}, "run_times": {"this_property": ["r²SCAN+rVV10 single point with electric field gradients (6 atoms, 256 k-points): 15 s on 4 vCPUs (Intel Xeon).", "r²SCAN+rVV10 single point (6 atoms, 256 k-points): 16 s on 4 vCPUs (Intel Xeon).", "Together these used 2.1 vCPU-minutes."]}}